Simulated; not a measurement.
{"formula": "Ag3WO3F3", "space_group": "R3", "property": "piezoelectric response", "method": {"name": "r²SCAN, from the Berry phases and stresses of strained cells, the Born charges and the vibrations at Γ, at 0 K", "program": "dft", "known_error": "In our tests of r²SCAN on three crystals like wurtzite, d₃₃ was 2 to 20% from the measured one, and a soft crystal's coefficients, or those whose electrons' and atoms' parts largely cancel, can be much further off."}, "notes": ["The coefficients are the independent ones of one domain, in Voigt's notation, with x along a and y in the plane of a and b. e is for a held strain, and d for a free crystal. Both change sign in the inverted crystal.", "The values leave out spin–orbit coupling.", "The remaining notes are on the crystal's structure and ground state.", "r²SCAN puts Cu's and Ag's filled d levels too high, so such a compound's gap is typically 0.8 to 1.5 eV too narrow, and can close."], "caution": "Some of these results are doubtful; see the notes after them.", "structure": {"cell": {"a": 5.949, "c": 13.728}, "sites": [["Ag", "3a", 0, 0, 0], ["Ag", "3a", 0, 0, 0.2253], ["Ag", "3a", 0, 0, 0.4865], ["W", "3a", 0, 0, 0.7554], ["O", "9b", 0.0261, 0.2817, 0.8123], ["F", "9b", 0.0957, 0.6925, 0.3183]], "relaxed_in": "r²SCAN", "starting_structure": "a calculated one, made by putting other elements into a structure from the Materials Project or the Crystallography Open Database and relaxing it with the learned potential PET-OMat"}, "values": {"largest_longitudinal_e_C_per_m2": 0.76, "largest_longitudinal_d_pC_per_N": null, "largest_shear_d_pC_per_N": null, "size_of_hydrostatic_d_pC_per_N": null, "largest_longitudinal_g_mV_m_per_N": null, "largest_thickness_coupling_k2_percent": null, "largest_shear_thickness_coupling_k2_percent": null, "largest_clamped_film_e31f_C_per_m2": 0.81, "largest_harvesting_figure_GPa": 3.3, "e_C_per_m2": {"e11": 0.11, "e14": 0.19, "e15": -0.35, "e22": -0.12, "e31": -0.97, "e33": -0.19}, "d_pC_per_N": null, "elastic_constants_GPa": {"C11": 104, "C12": 81.2, "C13": 44.5, "C33": 52.3, "C44": 6.7, "C14": -1.9, "C15": -2.9}}, "ground_state": {"method": "r²SCAN", "program": "dft", "energy_above_hull_meV_per_atom": 0, "magnetic_order": "none"}, "notes_on_the_results": {"notes": ["Strain coefficients, for a free crystal, as calculated but too unsure to count: d₁₁ = 0.7, d₁₄ = 31.1, d₁₅ = −53.0, d₂₂ = 3.4, d₃₁ = −7.4 and d₃₃ = 8.9 pC/N.", "The longitudinal e is largest in size along (x, y, z) = (0.21, 0.80, 0.57), at −0.76 C/m². Of that, +0.02 comes from the electrons with the atoms held, and −0.78 from the atoms' shifts, to which the vibration at 33 cm⁻¹ (79% Ag and 11% W, by kinetic energy) gives −0.43.", "The coupling k² of a plate's longitudinal thickness vibration is too unsure to count as a result, since a strain or a vibration is so soft that a small error in its stiffness would change it by more than a quarter. A shear thickness vibration's k² is too unsure to count as a result, since a small error in the forces would change it by more than a quarter.", "In a film that its substrate holds in the plane, the transverse coefficient e₃₁,f, which is the charge on its faces for a stretch in the plane, is up to 0.81 C/m² in size, with the film's normal along (x, y, z) = (−0.03, 0.00, 1.00). With that normal, e₃₁,f is −0.81 C/m² for a stretch along (x, y, z) = (−0.33, 0.94, −0.01), against −0.78 for one across that. Of the −0.81, −0.19 comes from the electrons with the atoms held, and −0.62 from the atoms' shifts, to which the vibration at 77 cm⁻¹ (67% Ag and 17% W, by kinetic energy) gives −0.58. The harvesting figure e₃₁,f²/ε is up to 3.3 GPa, with the normal along (x, y, z) = (−0.03, 0.00, 1.00), where the film's relative permittivity is 22.7.", "The strain coefficients d are too unsure to count one by one, since together they would change by more than a quarter with C₁₁, C₂₂, … C₆₆ each 1 GPa stiffer and the vibrations stiffer by their likely error. Most of that change comes from the vibrations, the lowest of which is at 33 cm⁻¹. So stiffened, the largest longitudinal d would be 11.9 pC/N, a plate's largest voltage coefficient g would be 90.0 mV m/N and the largest shear coefficient would be 27.0 pC/N. The hydrostatic coefficient is too unsure to count as a result, since a small error in the forces would change it by more than a quarter. For a field along the polar axis, in whichever sense gives the larger result, the least of the three principal strain coefficients is −7.4 pC/N.", "Those oversensitive figures came out as follows: the longitudinal k² 5.0%, the shear k² 13.6%, the largest longitudinal d 23.8 pC/N, a plate's largest g 154.2 mV m/N, the largest shear coefficient 53.5 pC/N and the hydrostatic coefficient 5.9 pC/N.", "The remaining notes are on the crystal's structure and ground state.", "The crystal's relaxation moved far from the starting structure."]}, "run_times": {"this_property": ["r²SCAN DFPT Γ-point phonons, permittivity and Born charges with their ground state (10 atoms, 5×5×5 k-mesh, further k-points of its own for the field's response): 25 s on 16 vCPUs (AMD EPYC).", "r²SCAN single point with Berry-phase polarisation, 5 runs (10 atoms, 5×5×5 k-mesh): 14 to 22 s each on 4 vCPUs (AMD EPYC), summing to 84 s.", "Together these used 12 vCPU-minutes."]}}